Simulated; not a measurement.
{"material": "amorphous SiO₂/largely crystalline HfO₂ with an oxide layer of 50% La and 50% Pm", "family": "dipole layers between amorphous silica and largely crystalline hafnia", "design": {"dopant": "La", "codopant": "Pm", "share": 50}, "added_cations_1e14_per_cm2": {"La": 3.63, "Pm": 3.63}, "method": "Learned potentials made this structure. NEP89 quenched the two films, and PET-MAD relaxed them, and then, with every mass set to 25 u, melted the middle of the stack at 5000 K, held it at 3200 K for 4.5 ps, cooled it to 1400 K in 9 ps and then to 100 K, and relaxed it. r²SCAN in our DFT code at 500 eV (PAW, Γ point, dipole correction) then relaxed it for up to 12 steps, towards 0.12 eV/Å. Atoms tagged 0 stayed where the potentials put them, and those tagged 2 moved as one body. The undoped stacks' and crystalline oxides' values were calculated beforehand in our DFT code, with the same PAW files. A threshold shift is the vacuum step of a blank, which is the same stack with a layer of HfO₂, less this stack's. The learned potential is poor for open 4f shells, so it melted La in place of Pm, and only the DFT relaxation tells the two apart. There Pm is trivalent, with its 4f electrons held in the core, so their levels are left out of the gap.", "check_against_measurements": "This method missed its check: for six elements, differences between mean shifts were 0.32 V off, where 0.25 was allowed and predicting no change gives 0.44. That supports a large change's direction, and not its size. The other quantities are unchecked. No measured shift was compared for Pm.", "limits": "There is no silicon channel, gate metal or fixed charge, and the layer was put at the interface by hand. The potentials have no explicit long-range electrostatics. PET-MAD's energies favour large dipoles more than r²SCAN's do, so it probably exaggerates differences between layers. The slab's free faces can set its gap. The melt's height is fixed by an assumed volume for each oxide, which the added thickness mostly repeats.", "note": "This is one small glass. Its step scatters from glass to glass by 0.6 to 1.2 V, depending on the layer, so only the mean of many is a prediction. A state's shares are as our DFT code divides it among the atoms, and another division would give other shares.", "caution": "Some of these results are doubtful; see the notes after them.", "zero_of_the_shifts": "The blank only adds HfO₂ to HfO₂, which should shift nothing, yet its vacuum step lies 0.26 ± 0.05 V from that of the stack with no layer, for an unknown cause. So the zero of these shifts is unsure by about that much, and those from the blank were mostly more negative than the measured ones.", "threshold_shift_of_all_cells_V": {"mean": -0.675, "standard_error": 0.064, "cells": 128, "mean_from_the_stack_with_no_layer": -0.411}, "r2SCAN": {"vacuum_step_hafnia_less_silica_eV": -0.789, "slab_gap_eV": 4.229, "highest_filled_state_shares": {"O": 0.93, "Si": 0.0, "Hf": 0.01, "La": 0.03, "Pm": 0.02}, "lowest_empty_state_shares": {"O": 0.48, "Si": 0.01, "Hf": 0.08, "La": 0.13, "Pm": 0.3}, "threshold_shift_V": -0.782, "largest_force_left_eV_per_angstrom": 0.118, "dopants": {"La": {"effective_coordination_number": 5.04, "oxygen_bond_angstrom": 2.392, "share_of_its_oxygens_on_Si": 0.28, "share_of_its_oxygens_on_Hf": 0.61}, "Pm": {"effective_coordination_number": 4.98, "oxygen_bond_angstrom": 2.346, "share_of_its_oxygens_on_Si": 0.38, "share_of_its_oxygens_on_Hf": 0.5}}, "Si_O_Si_bridges": 43, "oxygens_on_one_Si": 10, "O_O_bonds": 0}, "structure_from_the_learned_potentials": {"cell_angstrom": [10.5, 10.5, 30.0], "elements": "O Si Si O O Si Si O O Si O O O O O O Si Si O O O O O Si O O O O O Si O O Si Si Si O O O O O Si O Si O O Si O Si O O O O O O Si Si Si O Si O Si O O O O O Si Si Si O O O O O O O Hf O O Hf Hf O Hf O Hf O O Hf O O O Hf O O Hf O Hf O O Hf O O O O Hf O O O Hf Hf O O O Hf O Hf O Hf O O O Hf O Hf O Hf O O O Hf O O Hf O O Hf O Hf O O O Hf O O O O O La O O O Pm Pm Pm O La O Pm La La O O O O", "tags": "01110110100100100000110011110000010110001101001101000110001101001101100012212112121121211212222111121122221221122221211121122112121112212211212211111111111111111111", "positions_angstrom": [[3.617, 1.126, 7.617], [1.427, 1.326, 10.999], [10.083, 3.565, 11.958], [8.611, 2.895, 11.898], [2.63, 7.328, 5.79], [6.839, 5.992, 12.035], [7.304, 2.104, 11.348], [6.095, 4.151, 6.027], [7.994, 5.825, 10.911], [1.507, 3.139, 6.413], [9.418, 0.23, 6.244], [1.743, 8.102, 10.16], [2.141, 4.634, 6.174], [0.182, 6.115, 6.236], [6.211, 2.902, 10.396], [10.441, 2.784, 6.08], [6.279, 2.517, 6.217], [1.749, 6.162, 6.566], [7.219, 9.412, 7.095], [8.988, 1.961, 8.167], [7.989, 0.96, 10.401], [0.848, 2.497, 11.976], [2.459, 2.173, 5.516], [8.832, 9.543, 7.196], [6.254, 4.68, 12.748], [4.111, 8.858, 11.037], [5.595, 6.688, 11.227], [1.926, 8.134, 12.618], [9.32, 8.074, 6.8], [2.61, 7.685, 8.886], [4.846, 8.746, 6.557], [6.202, 2.205, 7.816], [6.778, 5.261, 7.017], [0.818, 4.704, 14.522], [9.443, 6.507, 7.172], [0.18, 0.989, 10.066], [6.447, 1.515, 12.579], [1.699, 2.822, 8.008], [9.465, 6.393, 8.803], [7.808, 2.2, 5.765], [1.454, 7.094, 11.427], [7.366, 6.943, 13.232], [3.26, 8.761, 6.333], [2.259, 5.743, 11.483], [5.09, 1.649, 5.501], [9.194, 1.832, 6.542], [2.732, 1.813, 10.152], [3.046, 9.315, 12.224], [9.324, 9.931, 8.695], [10.191, 4.462, 10.591], [3.969, 6.852, 9.199], [2.619, 8.9, 7.811], [6.53, 4.688, 8.517], [10.306, 6.936, 11.384], [6.313, 1.567, 14.228], [3.077, 2.262, 8.644], [6.088, 8.315, 7.463], [6.265, 6.781, 6.973], [9.49, 5.911, 10.352], [2.074, 0.133, 11.896], [3.602, 1.123, 5.986], [4.901, 2.22, 14.68], [8.343, 5.433, 6.673], [1.749, 6.509, 8.174], [2.138, 3.858, 14.167], [10.185, 4.442, 13.309], [5.746, 3.326, 8.894], [9.227, 0.882, 9.367], [4.964, 7.718, 10.195], [5.972, 8.356, 9.096], [3.092, 10.142, 5.483], [4.138, 3.494, 8.744], [4.443, 6.479, 19.741], [0.272, 7.923, 22.493], [0.321, 9.674, 24.448], [9.779, 9.126, 19.494], [1.686, 9.673, 22.973], [6.885, 9.676, 20.838], [3.516, 5.808, 16.862], [6.935, 2.666, 22.992], [7.881, 2.637, 19.172], [5.524, 0.921, 22.503], [5.584, 4.64, 20.248], [1.186, 2.64, 20.847], [9.527, 4.417, 24.084], [1.473, 9.716, 20.805], [8.379, 9.67, 24.514], [0.34, 4.493, 20.401], [9.023, 3.883, 20.131], [8.047, 4.416, 22.705], [6.582, 8.511, 18.491], [6.935, 6.167, 22.991], [3.122, 9.671, 24.508], [8.381, 6.17, 24.513], [1.686, 2.672, 22.971], [6.744, 6.223, 20.862], [5.666, 7.945, 20.279], [5.393, 7.874, 15.777], [3.86, 1.412, 19.295], [6.938, 9.668, 22.987], [3.957, 4.081, 19.241], [1.645, 6.055, 20.868], [5.565, 2.666, 24.464], [5.52, 4.416, 22.505], [1.685, 6.173, 22.973], [2.801, 7.923, 22.689], [8.886, 1.046, 20.008], [8.05, 7.918, 22.7], [9.525, 7.919, 24.083], [2.86, 5.73, 18.636], [6.559, 1.004, 18.775], [5.521, 7.912, 22.505], [8.38, 2.666, 24.517], [9.527, 0.92, 24.082], [5.566, 6.164, 24.464], [0.605, 7.789, 20.214], [0.27, 4.421, 22.492], [5.293, 0.748, 20.382], [6.65, 4.202, 18.534], [4.356, 9.457, 20.149], [0.322, 2.672, 24.449], [0.679, 2.642, 17.168], [4.615, 0.096, 16.924], [4.268, 4.42, 24.086], [5.565, 9.668, 24.454], [6.128, 9.483, 16.531], [9.911, 6.31, 19.575], [2.804, 0.92, 22.687], [6.605, 0.062, 14.866], [4.269, 7.919, 24.086], [8.349, 6.553, 15.884], [0.191, 1.47, 15.599], [0.335, 0.848, 20.373], [2.8, 4.425, 22.689], [0.321, 6.17, 24.45], [8.847, 0.729, 15.443], [0.275, 0.926, 22.491], [4.27, 0.919, 24.084], [9.084, 2.804, 17.578], [6.396, 2.716, 20.799], [8.052, 0.919, 22.697], [8.039, 9.88, 19.076], [3.123, 2.671, 24.5], [3.123, 6.173, 24.505], [0.93, 6.335, 14.582], [0.853, 1.066, 18.493], [2.142, 9.575, 16.046], [4.647, 2.565, 17.433], [1.916, 7.636, 18.706], [2.585, 2.214, 16.705], [0.176, 4.295, 15.965], [9.133, 5.368, 17.593], [6.184, 5.847, 15.055], [9.438, 7.599, 14.077], [4.228, 6.051, 13.942], [3.79, 4.411, 12.593], [3.718, 9.634, 13.621], [2.978, 7.548, 15.17], [2.715, 9.987, 18.277], [2.526, 0.901, 14.772], [8.163, 10.153, 17.036], [1.13, 4.38, 18.507], [7.652, 2.287, 14.844], [9.356, 9.804, 14.268]]}, "structure_after_r2SCAN": {"cell_angstrom": [10.5, 10.5, 30.0], "elements": "O Si Si O O Si Si O O Si O O O O O O Si Si O O O O O Si O O O O O Si O O Si Si Si O O O O O Si O Si O O Si O Si O O O O O O Si Si Si O Si O Si O O O O O Si Si Si O O O O O O O Hf O O Hf Hf O Hf O Hf O O Hf O O O Hf O O Hf O Hf O O Hf O O O O Hf O O O Hf Hf O O O Hf O Hf O Hf O O O Hf O Hf O Hf O O O Hf O O Hf O O Hf O Hf O O O Hf O O O O O La O O O Pm Pm Pm O La O Pm La La O O O O", "tags": "01110110100100100000110011110000010110001101001101000110001101001101100012212112121121211212222111121122221221122221211121122112121112212211212211111111111111111111", "positions_angstrom": [[3.617, 1.126, 7.617], [1.44, 1.334, 11.002], [10.135, 3.612, 11.928], [8.66, 2.955, 11.828], [2.63, 7.328, 5.79], [6.908, 6.075, 12.03], [7.349, 2.147, 11.32], [6.095, 4.151, 6.027], [8.039, 5.848, 10.903], [1.507, 3.139, 6.413], [9.418, 0.23, 6.244], [1.733, 8.127, 10.142], [2.141, 4.634, 6.174], [0.182, 6.115, 6.236], [6.232, 2.933, 10.391], [10.441, 2.784, 6.08], [6.279, 2.517, 6.217], [1.749, 6.162, 6.566], [7.219, 9.412, 7.095], [8.988, 1.961, 8.167], [8.004, 0.97, 10.397], [0.872, 2.517, 11.962], [2.459, 2.173, 5.516], [8.832, 9.543, 7.196], [6.381, 4.79, 12.826], [4.13, 8.877, 11.001], [5.625, 6.676, 11.2], [1.989, 8.176, 12.604], [9.32, 8.074, 6.8], [2.61, 7.685, 8.886], [4.846, 8.746, 6.557], [6.202, 2.205, 7.816], [6.778, 5.261, 7.017], [0.914, 4.823, 14.426], [9.443, 6.507, 7.172], [0.194, 0.98, 10.069], [6.493, 1.58, 12.551], [1.699, 2.822, 8.008], [9.465, 6.393, 8.803], [7.808, 2.2, 5.765], [1.483, 7.137, 11.431], [7.434, 7.106, 13.161], [3.26, 8.761, 6.333], [2.294, 5.794, 11.446], [5.09, 1.649, 5.501], [9.194, 1.832, 6.542], [2.742, 1.797, 10.142], [3.1, 9.352, 12.206], [9.324, 9.931, 8.695], [10.262, 4.506, 10.562], [3.969, 6.852, 9.199], [2.619, 8.9, 7.811], [6.53, 4.688, 8.517], [10.328, 6.976, 11.41], [6.479, 1.66, 14.198], [3.077, 2.262, 8.644], [6.088, 8.315, 7.463], [6.265, 6.781, 6.973], [9.537, 5.944, 10.356], [2.108, 0.163, 11.91], [3.602, 1.123, 5.986], [5.108, 2.353, 14.713], [8.343, 5.433, 6.673], [1.749, 6.509, 8.174], [2.224, 3.965, 14.072], [10.239, 4.507, 13.265], [5.746, 3.326, 8.894], [9.242, 0.882, 9.369], [4.969, 7.716, 10.188], [5.972, 8.356, 9.096], [3.092, 10.142, 5.483], [4.138, 3.494, 8.744], [4.574, 6.672, 19.589], [0.382, 8.116, 22.375], [0.431, 9.867, 24.33], [9.901, 9.362, 19.458], [1.797, 9.866, 22.855], [7.014, 9.867, 20.729], [3.523, 6.064, 16.728], [7.046, 2.859, 22.874], [8.004, 2.835, 19.063], [5.634, 1.114, 22.385], [5.708, 4.845, 20.101], [1.282, 2.825, 20.731], [9.637, 4.61, 23.966], [1.608, 9.905, 20.692], [8.49, 9.863, 24.395], [0.453, 4.669, 20.278], [9.115, 4.141, 19.982], [8.157, 4.609, 22.587], [6.706, 8.694, 18.396], [7.046, 6.36, 22.873], [3.232, 9.864, 24.39], [8.491, 6.363, 24.395], [1.796, 2.865, 22.852], [6.859, 6.414, 20.746], [5.784, 8.13, 20.167], [5.436, 8.027, 15.732], [3.99, 1.617, 19.226], [7.049, 9.861, 22.869], [4.086, 4.288, 19.086], [1.748, 6.232, 20.749], [5.676, 2.859, 24.346], [5.63, 4.608, 22.387], [1.796, 6.366, 22.855], [2.912, 8.116, 22.571], [8.995, 1.258, 19.892], [8.16, 8.111, 22.582], [9.636, 8.112, 23.965], [2.956, 5.925, 18.52], [6.681, 1.201, 18.647], [5.631, 8.104, 22.386], [8.49, 2.859, 24.399], [9.638, 1.112, 23.964], [5.676, 6.357, 24.346], [0.715, 7.972, 20.097], [0.38, 4.614, 22.374], [5.426, 0.938, 20.275], [6.773, 4.392, 18.373], [4.492, 9.649, 20.043], [0.433, 2.865, 24.331], [0.818, 2.784, 17.058], [4.738, 0.244, 16.842], [4.379, 4.613, 23.967], [5.675, 9.861, 24.336], [6.234, 9.614, 16.468], [10.065, 6.507, 19.365], [2.914, 1.113, 22.569], [6.744, 0.138, 14.789], [4.379, 8.112, 23.967], [8.445, 6.626, 15.795], [0.323, 1.565, 15.521], [0.434, 1.011, 20.269], [2.91, 4.618, 22.571], [0.432, 6.363, 24.332], [9.023, 0.736, 15.315], [0.385, 1.119, 22.373], [4.38, 1.112, 23.966], [9.232, 3.018, 17.5], [6.521, 2.921, 20.674], [8.163, 1.111, 22.579], [8.164, 10.076, 18.979], [3.233, 2.864, 24.382], [3.233, 6.366, 24.387], [1.029, 6.456, 14.437], [0.973, 1.245, 18.401], [2.279, 9.661, 15.986], [4.8, 2.709, 17.336], [2.055, 7.845, 18.635], [2.714, 2.352, 16.604], [0.292, 4.459, 15.885], [9.294, 5.43, 17.49], [6.284, 6.11, 14.976], [9.514, 7.594, 14.008], [4.318, 6.219, 13.864], [3.906, 4.553, 12.582], [3.819, 9.652, 13.58], [3.066, 7.67, 15.076], [2.83, 10.161, 18.208], [2.682, 0.962, 14.74], [8.31, 10.284, 16.949], [1.244, 4.536, 18.385], [7.881, 2.32, 14.713], [9.528, 9.771, 14.19]]}, "notes_on_the_results": {"known_limit": "Where our DFT code holds a lanthanide's 4f shell in the core, it uses pslibrary's PAW files with an added f projector. That projector was set by agreement with VASP, so a repeat in VASP isn't wholly independent. "}, "run_times": ["melt and quench of 2 cells with the learned potential PET-MAD, 64 runs (164 atoms): 2,078 to 4,706 s each on 4 vCPUs (AMD EPYC, Intel Xeon).", "r²SCAN relaxation in our DFT code, 128 runs (164 atoms): 149 to 1,070 s each on 16 vCPUs (AMD EPYC, Intel Xeon).", "HSE06 single point in our DFT code, 4 runs (164 atoms): 526 to 915 s each on 16 vCPUs (AMD EPYC, Intel Xeon)."]}